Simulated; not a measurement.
{"formula": "In0.75Ga0.25N", "space_group": "P6_3mc", "property": "random alloy", "of": {"alloy": "In1-xGaxN", "x": 0.25}, "method": {"name": "r²SCAN on a special quasirandom cell of 120 atoms, at 0 K and without the entropy of mixing; the gap is HSE06's without spin–orbit coupling, self-consistent on one k-point, plus what a dense mesh adds in the end members, and with degenerate band edges averaged", "program": "The DFT code, and icet 4.0 for the arrangement", "known_error": "In our tests on 14 alloys of tetrahedral semiconductors, the gap (with spin–orbit coupling, where that was calculated) was on average 0.2 eV narrower than the measured one (mostly at low temperature); and two nitrides' bowing was on average 0.4 eV too small."}, "notes": ["The distances are means over each shared site's 4 nearest atoms.", "The formation energy is relative to tetragonal In, α-Ga and N₂ molecules."], "structure": {"cell": {"a": 3.455, "c": 5.583}, "sites": [[{"In": 0.75, "Ga": 0.25}, "2b", "1/3", "2/3", 0], ["N", "2b", "1/3", "2/3", 0.379]], "relaxed_in": "r²SCAN", "starting_structure": "one between the relaxed InN and GaN, both begun in the structure of InN, which is a measured one from the Crystallography Open Database"}, "values": {"band_gap_eV": 1.11, "band_gap_with_spin_orbit_eV": 1.11, "gap_type": "direct", "valence_top_at": "Γ", "conduction_bottom_at": "Γ", "bowing_at_this_x_eV": 1.02, "end_members_gaps_in_this_structure_eV": {"InN": 0.67, "GaN": 3.2}, "mixing_energy_meV_per_atom": 31.4, "interaction_parameter_eV_per_shared_site": 0.335, "formation_energy_eV_per_atom": -0.207, "density_g_per_cm3": 6.76, "volume_Å3_per_atom": 14.43, "volume_above_vegards_law_percent": -0.1, "mean_nearest_neighbour_distances_Å": {"In–N": 2.16, "Ga–N": 1.98}}, "ground_state": {"method": "r²SCAN", "program": "dft", "energy_above_hull_meV_per_atom": 31}, "notes_on_the_results": {"notes": ["The structure is the supercell's average, in InN's symmetry, and the atoms lie up to 0.28 Å from its sites. A learned potential took the relaxation's first steps, and DFT finished it.", "Another structure of this formula, one from the Materials Project in space group P6_3mc, lies 9 meV per atom below the crystal. That structure has a formation energy of −0.216 eV per atom and 14.4 Å³ per atom, and is listed with 16 atoms in its primitive cell. On its own mesh of k-points, that structure's gap is 0.4 eV in r²SCAN (a full calculation, which looks between those k-points, may find it up to 1 eV narrower, or closed)."]}, "run_times": {"this_property": ["r²SCAN single point, 7 runs (4 atoms): from 2 s (600 k-points, light settings) to 6 s (196 k-points, spin-polarised) on 4 vCPUs, summing to 28 s.", "r²SCAN relaxation, 2 runs (4 atoms): 2 s (245 k-points, 3 steps) and 13 s (847 k-points, 4 steps) on 4 vCPUs.", "r²SCAN relaxation, 2 runs: 10 s (4 atoms, 4,332 k-points, 2 steps) and 10 min (120 atoms, 2×2×2 k-mesh, 4 steps) on 16 vCPUs.", "r²SCAN single point with band energies, 6 runs (4 atoms): from 1 s (245 k-points, bands at 3 k-points) to 9 s (847 k-points, bands at 300 k-points) on 4 vCPUs, summing to 19 s.", "r²SCAN single point with band energies (120 atoms, 1 k-point, bands at 1 k-point): 55 s on 16 vCPUs (AMD EPYC).", "The learned potential PET-MAD, relaxations of the shaken end members, with the choice of their supercell (120 atoms): 82 s on 4 vCPUs (AMD EPYC).", "HSE06 single point with band energies, 4 runs (4 atoms, bands at 1 k-point): from 10 s (320 k-points) to 13 s (30 k-points) on 16 vCPUs (AMD EPYC), summing to 47 s.", "icet and the learned potential PET-MAD, search for a special quasirandom structure, and its relaxation to start DFT from (120 atoms): 44 s on 4 vCPUs (Intel Xeon).", "r²SCAN+SOC single point with band energies, 2 runs (4 atoms, 30 k-points, bands at 1 k-point): 5 to 6 s each on 4 vCPUs (AMD EPYC).", "HSE06 single point with unfolded bands (120 atoms, 1 k-point, bands at 1 k-point): 26 min on 16 vCPUs (AMD EPYC).", "Together these used 10 vCPU-hours.", "Its runs, timed or not, include those on its pure end members."]}}